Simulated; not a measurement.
{"formula": "Co2O3", "space_group": "Pbca", "property": "orbital make-up of the electronic states", "method": {"name": "r²SCAN+U (U = 2.3 eV on Co), with Löwdin's projections of the states", "program": "our DFT code", "known_error": "In our tests on eleven compounds of Cr to Ni, VASP's U, which acts on other orbitals than our DFT code's, gave the d states 1 to 9 points more of the valence edge, in one made the lowest empty state another band's, and moved the d states' centre up by up to 0.4 eV and the anion's p down by up to 0.6 in the five where those were compared, while another choice of orbitals often changes a share by 10 to 60% of itself."}, "notes": ["Our DFT code projects the states on free atoms' orbitals, made orthogonal by Löwdin's method, and our own script averages over energy, so counts and shares are approximate.", "A shell's centre is the mean energy of the middle 80% of its filled states, over all its element's atoms, and its marks are the means around their 10% and 90% points. Its count includes its share of the bonds, so a formally empty shell has one too.", "What a shell has below the lowest energy that is counted, as in the 2s bands of N, O and F, is left out, so its count can be short.", "Energies are from the valence-band top, and states are counted down to −12 eV. A shell may have gaps between its marks, so its centre is a mean and needn't be a level. Weight in a distant band can pull a mark far out, and the centre too.", "The U lowers the filled states of the shell that it acts on and raises the empty ones, so these figures depend on its size.", "The shares of the highest filled and the lowest empty state are means over any states that are degenerate with them. Those within 0.3 eV can differ, since a flatter band nearby can outweigh that state.", "The rest of the states lies in shells that aren't named, such as most elements' outer s, or in no orbital, as between the atoms. Most metals' empty p shells aren't projected on, so their neighbours' counts and shares take in part of that weight.", "The remaining notes are on the crystal's structure and ground state.", "In a compound of low-spin Fe, Co or Ni without moments, the gap in r²SCAN+U can be too wide as well as too narrow."], "caution": "The crystal's structure or ground state is in some doubt; see the notes after the results.", "values": {"filled_shells": {"Co 3d": {"electrons_per_atom": 7.2, "centre_eV": -1.98, "lower_mark_eV": -5.3, "upper_mark_eV": -0.4}, "O 2p": {"electrons_per_atom": 5.0, "centre_eV": -3.66, "lower_mark_eV": -6.4, "upper_mark_eV": -0.6}}, "shares_within_0.3_eV_of_the_valence_band_top_percent": {"Co 3d": 56, "O 2p": 42, "the rest": 2}, "shares_within_0.3_eV_of_the_conduction_band_bottom_percent": {"Co 3d": 79, "O 2p": 14, "the rest": 8}, "shares_of_the_highest_filled_state_percent": {"Co 3d": 52, "O 2p": 47, "the rest": 1}, "shares_of_the_lowest_empty_state_percent": {"Co 3d": 82, "O 2p": 10, "the rest": 8}}, "structure": {"cell": {"a": 4.789, "b": 5.056, "c": 13.791}, "sites": [["Co", "8c", 0.0008, 0.1762, 0.0763], ["Co", "8c", 0.0004, 0.2462, 0.8235], ["O", "8c", 0.1425, 0.1139, 0.2027], ["O", "8c", 0.1509, 0.6617, 0.5513], ["O", "8c", 0.1966, 0.5331, 0.8764]], "relaxed_in": "r²SCAN+U (U = 2.3 eV on Co)", "starting_structure": "a guess, made by putting other elements into another crystal's structure, and relaxing or resizing it with learned potentials"}, "ground_state": {"method": "r²SCAN+U", "program": "our DFT code", "energy_above_hull_meV_per_atom": 66, "magnetic_order": "none"}, "notes_on_the_results": {"notes": ["The remaining notes are on the crystal's structure and ground state.", "Another structure of this formula, one built by analogy with a form of Fe₂O₃, in space group R-3c, lies 22 meV per atom below the crystal."]}, "run_times": {"this_property": ["Our DFT code, r²SCAN+U single point with density of states (40 atoms, 90 k-points, 528-point k-mesh for the density of states): 1.7 min on 16 vCPUs (AMD EPYC)."]}}